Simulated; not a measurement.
{"formula": "Nb4Ni2In5", "space_group": "P2/m", "property": "optical response and colour of a metal", "method": {"name": "r²SCAN", "program": "dft", "known_error": "In our tests on 21 metals, its reflectance near 633 nm missed the measured one by 4 percentage points in the median, but by 19 to 28 in copper, TiN and AuAl₂, and in an earlier test by 38 in VN."}, "notes": ["The spectrum is that of independent particles, without local fields or spin–orbit coupling. The free electrons' damping isn't calculated, but taken as 0.1 eV. The transitions between bands are smeared by 0.1 eV, and their lifetimes, which would smooth peaks and dips, are left out.", "A reflectance is a flat surface's at normal incidence, and the colour is that of its mirror reflection in daylight. They and ε are means over polarisations. The film is free-standing and has that mean ε, and the sunlight is AM1.5G. The sphere is far smaller than the wavelength, and a value for a range is a mean over photon energy.", "The lowest plasmon is taken as the first energy at which ε₁ rises through zero with an ε₂ under 2, or under 5 if that zero is sharp. The strongest peak of energy loss can lie far higher. Over 8 eV ε₁ often grazes zero, so the plasmon can be many eV wide, and another zero could have counted. Its energy hasn't been tested against measurement."], "values": {"unscreened_plasma_energy_of_free_electrons_eV": 2.53, "least_unscreened_plasma_energy_over_polarisations_eV": 2.31, "polarisation_of_plasmon_and_onset": "in the direction in which the crystal conducts best", "lowest_plasmon_eV": 14.61, "interband_onset_eV": null, "reflectance_percent": {"450 nm": 52, "550 nm": 53, "633 nm": 54, "650 nm": 54}, "permittivity_at_633_nm": {"ε1": 4.2, "ε2": 24}, "interband_ε2": {"0.5 eV": 56, "0.75 eV": 42, "1 eV": 34, "1.25 eV": 34, "1.5 eV": 31, "2 eV": 24, "3 eV": 19, "5 eV": 12}, "colour_CIELAB": {"L*": 78, "a*": 1, "b*": 2, "C*": 2}, "sunlight_absorbed_by_an_opaque_piece_percent": 44, "daylight_through_a_10_nm_film_percent": 20, "width_of_hyperbolic_range_eV": 0.0, "absorption_of_a_small_sphere_in_water_um2_per_um3": {"400 to 700 nm": 12, "700 to 1350 nm": 4.0}, "mean_interband_ε2_from_800_to_2500_nm": 38}, "structure": {"cell": {"a": 7.322, "b": 3.032, "c": 9.078, "beta": 94.34}, "sites": [["Nb", "2m", 0.2806, 0, 0.5588], ["Nb", "2m", 0.3166, 0, 0.1439], ["Ni", "2n", 0.436, 0.5, 0.3697], ["In", "1b", 0, 0.5, 0], ["In", "2n", 0.047, 0.5, 0.3288], ["In", "2n", 0.3376, 0.5, 0.8521]], "relaxed_in": "r²SCAN", "starting_structure": "a calculated one from the Alexandria database"}, "ground_state": {"method": "r²SCAN", "program": "dft", "energy_above_hull_meV_per_atom": 101, "magnetic_order": "none"}, "notes_on_the_results": {"notes": ["The free electrons' plasma energy is 2.53 eV (2.7 along b, 2.5 at 42° from a and 2.3 at 37° from c). The plasmon is given for light polarised in the direction in which the crystal conducts best. That polarisation's ε₁ first rises through zero at 0.49 eV, but with an ε₂ of 63 that is too damped to count as a plasmon. The lowest zero that is sharp, or has little loss, is the plasmon at 14.61 eV.", "For light polarised in the direction in which the crystal conducts best, the ε₂ of the transitions between bands is already over 1 at 0.3 eV, the lowest energy that is looked at, so no onset is given. A clear window, in which it stays under 1 just above the plasmon, is looked for only where the plasmon lies under 5 eV.", "At 633 nm, depending on the polarisation, the reflectance runs from 52 to 55%, a contrast of 4 points by the unrounded values.", "The absorption of a small sphere of it in water has no strong, clear peak between 0.5 and 5 eV, but rises to 44 μm² per μm³ by 5 eV. The sphere's plasmon needs ε₁ near −3.5 and a small ε₂.", "From 3.34 eV to 4.00 eV, ε₁ is negative for one polarisation and positive for another, and that is the widest of several such stretches. But to count as hyperbolic it has to be larger in size than ε₂ in both, and no such range is 0.05 eV wide. Within that stretch it comes nearest at 3.72 eV, where ε is −2.1 + 14i at 24° from a and 1.3 + 14i at 20° from c."]}, "run_times": {"this_property": ["r²SCAN single point with independent-particle optics (11 atoms, 280 k-points, 140-point k-mesh for the optics, 167 bands, k·p interpolation between the k-points): 51 s on 16 vCPUs (Intel Xeon)."]}}